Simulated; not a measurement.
{"formula": "Sr5As3", "space_group": "P6_3/mcm", "property": "magnetic ground state among collinear orders", "method": {"name": "r²SCAN+rVV10", "program": "our DFT code", "known_error": "On insulators without a U in our tests, it told rightly whether a magnet has a net moment or is an antiferromagnet in 124 of 135, missed measured ordered moments by 0.4 μB on average, and gave an order to 9 of 22 that really have none. Its competing phases and elements may have used any of our builds. Put on one zero, their energies agreed within 0.13 meV per atom in nine of ten, but about one magnetic run in fifty ended in another state."}, "notes": ["The moments are spins alone, and a site's is that within a sphere whose radius is about 0.4 of its atom's shortest bond.", "A label such as Sr2 counts that element's sites, in the structure's order."], "caution": "Some of these results are doubtful; see the notes after them.", "structure": {"cell": {"a": 8.974, "c": 7.185}, "sites": [["Sr", "4d", "1/3", "2/3", 0], ["Sr", "6g", 0.2552, 0, 0.25], ["As", "6g", 0.6092, 0, 0.25]], "relaxed_in": "r²SCAN+rVV10", "starting_structure": "a calculated one from the Materials Project"}, "values": {"magnetic_order": "antiferromagnetic", "kind_of_order_is_decided_in_this_method": false, "net_moment_μB_per_formula_unit": 0.0, "site_moments_μB": {"Sr2": [0.05, -0.05, 0.0], "As": [0.02, -0.02, 0.0]}, "list_of_orders": [{"order": "the ground state's order (spins opposed in 2/3 of the Sr2–Sr2 pairs at 5.88 Å and all at 7.19 Å)", "energy_meV_per_magnetic_atom": -14.5}, {"order": "spins opposed in none of the Sr2–Sr2 pairs at 5.88 Å and all at 7.19 Å", "energy_meV_per_magnetic_atom": -8.5}, {"order": "spins opposed in 2/3 of the Sr2–Sr2 pairs at 5.68 Å, 2/3 at 5.88 Å and none at 7.19 Å", "energy_meV_per_magnetic_atom": -4.8}, {"order": "parallel spins", "energy_meV_per_magnetic_atom": 0}]}, "ground_state": {"method": "r²SCAN+rVV10", "program": "our DFT code", "energy_above_hull_meV_per_atom": 0}, "notes_on_the_results": {"notes": ["Another order may be lowest once the structure distorts, so the kind of order isn't decided.", "By their coarse meshes of k-points, the list's energies can be several meV off.", "An estimate puts this formula's other structure higher. It rests on a stored DFT result in ABINIT's r²SCAN, shifted by a fit to the scale of our DFT code's r²SCAN+rVV10. Only the shift depends on a structure that a learned potential relaxed.", "Spins are parallel out to 3.97 Å, and opposed in 2/3 of the Sr2–Sr2 pairs at 5.88 Å and in all at 7.19 Å. Each spin is spread over several atoms or lies between them. The spin density's absolute value adds up to 0.87 μB per formula unit, and the moments within atomic spheres, without their signs, to 0.10. The state that counts as parallel spins has a net moment of 0.98 μB per formula unit.", "This is the lowest state found from 14 collinear starts. The list's distances and energies, per magnetic atom, are from rougher runs with fewer k-points, on the structure relaxed from parallel spins. With the full k-points, and relaxed only where that promised a gain, this state lies 14.0 meV per magnetic atom below parallel spins. Relaxing this order promised next to no gain, so its structure is the one to which the parallel start relaxed. Most of the moment lies outside the spheres of the atoms that count as magnetic, so these energies aren't couplings between those atoms' spins. The list leaves out the starts that lost their opposed spins, or that were compared only on other k-points. In the list, the state at 0 is a metal. The atoms that count as magnetic here are 3/10 of the Sr.", "In a separate calculation, with parallel spins, its atoms moved to a distorted structure that may lie as low as this state or lower, so the crystal may distort."]}}